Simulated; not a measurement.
{"material": "amorphous Ba₀.₆Ta₀.₄O₁.₆ on monolayer MoSe₂", "family": "amorphous insulators on monolayer channels", "design": {"channel": "MoSe2", "host": "Ba", "guest": "Ta", "share": 0.4, "nitrogen": 0}, "what": "one periodic stack of amorphous Ba₀.₆Ta₀.₄O₁.₆ and monolayer MoSe₂, with two interfaces", "formula": "Ba27Mo12Ta18H8O76Se24", "method": "A stack is periodic, with one perfect trigonal prismatic sheet of 12 formula units between the two faces of a film of the insulator. The film was melted and quenched alone by the learned potential PET-MAD, with every mass set to 25 u, and four hydrogens on each face, which extra anions balance (two H₂O in an oxide). Restraints kept it within 21 Å, the anions apart, and each hydrogen on an anion near its face. That potential, with D3's dispersion, laid the sheet on the film and set the stack's height. Then r²SCAN+rVV10 relaxed its atoms for up to about eight steps at Γ, and r²SCAN at one other k-point lined up the sheet and the film's middle by the potentials at their atoms. The insulator's edges are medians over 6 cells of the glass alone, which PET-MAD quenched and r²SCAN relaxed. They are from PBE0 with 1/ε∞ of exact exchange, in one snapshot of PET-MAD's zero-point and 300 K vibrations. The sheet is cut from the 2H crystal, as r²SCAN+rVV10 relaxes that. Its edges are the free sheet's in HSE06, each moved as spin–orbit coupling moves r²SCAN's. The code is our DFT code, but for the crystal, the spin–orbit shifts and the glass's ε∞, which are VASP's.", "check_against_measurements": {"summary": "This method failed its check, against 20 barriers for holes by photoemission on MoS₂ and WS₂ of one or more layers. A change of insulator was 1.31 eV off (root mean square), where 0.5 was allowed and predicting no change gives 1.28. The values were 1.0 eV off, and the worst, one each of TiO₂ and ZnO, 2.5 eV. Three changes of channel on silica were 0.95 eV off, against 0.57. Six conduction edges by internal photoemission were from 0.4 eV too low to 1.4 eV too high. These figures are from before hydrogen was tethered to the anions in the melt. The channel's gap, which the barrier for electrons subtracts, is unchecked, as are the density, the permittivity and the bonds.", "properties": {}}, "caveats": ["The barriers rest on the dipoles of the film's faces, which the potential and the assumed amount of hydrogen set, and the standard errors leave that out. The potential feels no long-range field, and nothing keeps a film unpolarised. So a stack's barriers are for the film's middle, between faces whose own can differ by 2 eV. An insulator that is grown on a sheet may meet it quite differently, and its screening of the sheet's gap isn't included.", "A stack has a gap if r²SCAN gives it over 0.3 eV at its one k-point. The others are averaged in, and the mean is unsound if they are the majority.", "By our own rule, a cell is partly crystallised if its cations' strongest Bragg peak is over half a perfect crystal's. Glassy ones have 0.15 to 0.4 of it, and some lie between.", "The hybrid's gaps of these glasses can miss those of real films by about 2 eV either way. Silica's is 9.9 eV against a measured 8.9 (Afanas'ev and Stesmans, 2000).", "The quick quench leaves defects in some films, such as molecules of water, or silicon with under four anions."], "this_stack": {"electron_barrier_ev": 3.466, "hole_barrier_ev": 0.644, "r2scan_gap_at_one_k_point_ev": 0.978}, "mean_of_all_stacks": {"electron_barrier_ev": 3.203, "hole_barrier_ev": 0.907, "percent_with_a_gap": 100.0}, "partly_crystallised": false, "strongest_bragg_peak_of_the_cations": 0.328, "closest_pair_across_without_hydrogen": {"atoms": "Se–O", "angstrom": 2.98}, "hydrogens_on_no_anion": 0, "oxygens_with_two_or_more_hydrogens": 0, "quench_ps": 14.4, "structure_from_learned_potential": {"lattice_angstrom": [[11.46, 0.0, 0.0], [-5.73, 9.924, 0.0], [0.0, 0.0, 27.659]], "sites_fractional": [["Mo", 0.1719, 0.6621, 0.0567], ["Se", 0.8379, 0.3287, 0.9964], ["Se", 0.8379, 0.3272, 0.1167], ["Mo", 0.3377, 0.9929, 0.0567], ["Se", 0.004, 0.6617, 0.9985], ["Se", 0.0044, 0.6602, 0.1169], ["Mo", 0.1692, 0.1596, 0.0561], ["Se", 0.8363, 0.8277, 0.9983], ["Se", 0.8353, 0.8268, 0.1167], ["Mo", 0.3383, 0.4943, 0.0552], ["Se", 0.0028, 0.1602, 0.9966], ["Se", 0.0031, 0.1603, 0.1157], ["Mo", 0.5042, 0.8276, 0.0556], ["Se", 0.17, 0.4946, 0.9963], ["Se", 0.1726, 0.4943, 0.1153], ["Mo", 0.5049, 0.3276, 0.0559], ["Se", 0.1708, 0.9932, 0.9977], ["Se", 0.1718, 0.9945, 0.1167], ["Mo", 0.6699, 0.6593, 0.0565], ["Se", 0.3364, 0.3258, 0.996], ["Se", 0.3367, 0.3266, 0.1148], ["Mo", 0.8361, 0.9946, 0.0567], ["Se", 0.5051, 0.6609, 0.9955], ["Se", 0.5034, 0.6602, 0.115], ["Mo", 0.6732, 0.1619, 0.0562], ["Se", 0.3366, 0.8273, 0.996], ["Se", 0.3392, 0.8276, 0.1161], ["Mo", 0.837, 0.493, 0.057], ["Se", 0.5048, 0.1597, 0.9969], ["Se", 0.5055, 0.1614, 0.1157], ["Mo", 0.0036, 0.8273, 0.0578], ["Se", 0.6719, 0.494, 0.9963], ["Se", 0.6697, 0.4934, 0.1164], ["Mo", 0.0027, 0.3274, 0.0562], ["Se", 0.6716, 0.9951, 0.9959], ["Se", 0.669, 0.9934, 0.116], ["O", 0.8753, 0.993, 0.8412], ["Ta", 0.0458, 0.9714, 0.4618], ["O", 0.2826, 0.1779, 0.6775], ["O", 0.1449, 0.1579, 0.7895], ["Ta", 0.4846, 0.607, 0.2484], ["Ba", 0.928, 0.592, 0.5227], ["Ta", 0.2663, 0.7016, 0.2569], ["Ba", 0.7134, 0.1346, 0.5763], ["O", 0.9117, 0.7432, 0.3506], ["Ta", 0.7846, 0.0203, 0.7128], ["O", 0.2933, 0.549, 0.2877], ["Ba", 0.6152, 0.7101, 0.7889], ["O", 0.526, 0.9658, 0.5217], ["O", 0.4144, 0.4471, 0.4033], ["O", 0.1342, 0.5923, 0.5656], ["Ba", 0.4303, 0.3172, 0.7581], ["O", 0.8045, 0.24, 0.4826], ["O", 0.0835, 0.5555, 0.7708], ["Ba", 0.7186, 0.1166, 0.8265], ["O", 0.7855, 0.4826, 0.4428], ["O", 0.9916, 0.8072, 0.2494], ["O", 0.3815, 0.0657, 0.7981], ["O", 0.1941, 0.9728, 0.3154], ["Ba", 0.979, 0.3931, 0.3298], ["O", 0.2174, 0.428, 0.6303], ["O", 0.7426, 0.6666, 0.8621], ["O", 0.9377, 0.8847, 0.6195], ["O", 0.9973, 0.5848, 0.8861], ["Ta", 0.437, 0.2177, 0.6394], ["O", 0.2046, 0.4843, 0.3911], ["O", 0.095, 0.103, 0.5089], ["O", 0.4512, 0.6856, 0.3738], ["O", 0.0486, 0.4815, 0.6753], ["O", 0.3838, 0.437, 0.8441], ["Ta", 0.3508, 0.5719, 0.6652], ["Ba", 0.4635, 0.9689, 0.7057], ["O", 0.7221, 0.8858, 0.3711], ["O", 0.2971, 0.4576, 0.4954], ["O", 0.8242, 0.1957, 0.7437], ["Ba", 0.1957, 0.5461, 0.8586], ["Ta", 0.8785, 0.8477, 0.5568], ["Ba", 0.0538, 0.2846, 0.4755], ["O", 0.3779, 0.5171, 0.7241], ["Ba", 0.3842, 0.191, 0.8808], ["O", 0.8721, 0.4224, 0.6003], ["O", 0.2939, 0.6996, 0.6746], ["O", 0.132, 0.1217, 0.8971], ["O", 0.8035, 0.9571, 0.5459], ["O", 0.1297, 0.0786, 0.232], ["Ta", 0.2567, 0.8886, 0.8174], ["O", 0.2194, 0.2957, 0.3254], ["O", 0.0467, 0.085, 0.4117], ["O", 0.3821, 0.0888, 0.2309], ["O", 0.6558, 0.3058, 0.8554], ["O", 0.7957, 0.8584, 0.7236], ["O", 0.9721, 0.1138, 0.6927], ["O", 0.0167, 0.2899, 0.8419], ["Ta", 0.0445, 0.1425, 0.8445], ["O", 0.6529, 0.0458, 0.3112], ["Ba", 0.0599, 0.9503, 0.724], ["Ba", 0.367, 0.0577, 0.5223], ["O", 0.066, 0.8215, 0.8097], ["O", 0.5417, 0.6779, 0.4728], ["O", 0.0345, 0.8537, 0.5269], ["O", 0.6035, 0.3026, 0.5128], ["Ta", 0.1901, 0.966, 0.2497], ["Ba", 0.7692, 0.3793, 0.6908], ["O", 0.5313, 0.1782, 0.4221], ["O", 0.7581, 0.664, 0.5603], ["O", 0.2214, 0.8175, 0.2244], ["Ba", 0.9547, 0.0006, 0.3242], ["O", 0.9298, 0.1907, 0.2778], ["Ta", 0.3296, 0.47, 0.3462], ["Ta", 0.6928, 0.3, 0.4577], ["Ba", 0.6934, 0.6407, 0.4033], ["O", 0.4554, 0.0738, 0.6143], ["Ba", 0.6889, 0.9492, 0.4632], ["Ba", 0.4003, 0.745, 0.5535], ["O", 0.0005, 0.2885, 0.571], ["O", 0.823, 0.5048, 0.2864], ["O", 0.6352, 0.9414, 0.7607], ["O", 0.6558, 0.6362, 0.2199], ["Ba", 0.8492, 0.5551, 0.8067], ["Ta", 0.1186, 0.655, 0.7154], ["O", 0.2539, 0.9354, 0.8821], ["O", 0.1087, 0.6623, 0.312], ["O", 0.3823, 0.8184, 0.304], ["O", 0.6862, 0.0075, 0.6587], ["Ba", 0.509, 0.4615, 0.547], ["Ta", 0.6027, 0.1335, 0.3591], ["Ta", 0.956, 0.679, 0.2978], ["O", 0.4985, 0.5186, 0.3076], ["Ta", 0.3692, 0.5826, 0.4461], ["Ba", 0.3167, 0.1753, 0.3822], ["O", 0.77, 0.2602, 0.384], ["Ba", 0.5732, 0.3615, 0.2498], ["Ta", 0.0444, 0.445, 0.6051], ["Ta", 0.5687, 0.8537, 0.3378], ["O", 0.5304, 0.2125, 0.7003], ["O", 0.9639, 0.6603, 0.7027], ["O", 0.5791, 0.3986, 0.631], ["O", 0.3308, 0.7773, 0.822], ["O", 0.605, 0.7847, 0.2813], ["O", 0.1946, 0.9566, 0.44], ["O", 0.8618, 0.8366, 0.4631], ["O", 0.3496, 0.2275, 0.5797], ["Ba", 0.2498, 0.7951, 0.39], ["Ba", 0.084, 0.3251, 0.7404], ["Ba", 0.1496, 0.3092, 0.2254], ["O", 0.6686, 0.5259, 0.747], ["O", 0.4083, 0.4448, 0.2158], ["O", 0.3008, 0.693, 0.4634], ["Ba", 0.1088, 0.1566, 0.6082], ["O", 0.512, 0.9536, 0.3875], ["Ba", 0.994, 0.8379, 0.8941], ["O", 0.3963, 0.6976, 0.2152], ["O", 0.2219, 0.8359, 0.7364], ["O", 0.0987, 0.523, 0.2322], ["O", 0.519, 0.2063, 0.3238], ["Ba", 0.7307, 0.6587, 0.6644], ["O", 0.5005, 0.6451, 0.6264], ["H", 0.7357, 0.7189, 0.2285], ["H", 0.8325, 0.141, 0.2747], ["H", 0.4349, 0.0455, 0.2364], ["H", 0.0428, 0.533, 0.2085], ["H", 0.4479, 0.4873, 0.8692], ["H", 0.7037, 0.3518, 0.8843], ["H", 0.9582, 0.5347, 0.9153], ["H", 0.6934, 0.6094, 0.8888]]}, "structure_after_r2scan": {"lattice_angstrom": [[11.46, 0.0, 0.0], [-5.73, 9.924, 0.0], [0.0, 0.0, 27.659]], "sites_fractional": [["Mo", 0.1657, 0.6437, 0.0585], ["Se", 0.8319, 0.3097, 0.9975], ["Se", 0.8313, 0.3081, 0.1183], ["Mo", 0.332, 0.9744, 0.0583], ["Se", 0.9978, 0.6435, 0.9997], ["Se", 0.9976, 0.6416, 0.1191], ["Mo", 0.1634, 0.1417, 0.0582], ["Se", 0.83, 0.809, 0.9993], ["Se", 0.8289, 0.8083, 0.1192], ["Mo", 0.332, 0.4747, 0.0573], ["Se", 0.9968, 0.1415, 0.9979], ["Se", 0.9969, 0.1421, 0.1182], ["Mo", 0.497, 0.8082, 0.0574], ["Se", 0.1646, 0.4765, 0.9978], ["Se", 0.1667, 0.476, 0.1175], ["Mo", 0.497, 0.3076, 0.0576], ["Se", 0.1651, 0.9757, 0.9996], ["Se", 0.1659, 0.9757, 0.1188], ["Mo", 0.6636, 0.6413, 0.0583], ["Se", 0.3295, 0.3067, 0.9975], ["Se", 0.3305, 0.3074, 0.1176], ["Mo", 0.8302, 0.9757, 0.0586], ["Se", 0.4982, 0.6416, 0.9973], ["Se", 0.4968, 0.6416, 0.1173], ["Mo", 0.6654, 0.1424, 0.0575], ["Se", 0.3303, 0.8084, 0.9973], ["Se", 0.3329, 0.8093, 0.1184], ["Mo", 0.8307, 0.4748, 0.0584], ["Se", 0.4976, 0.1409, 0.9976], ["Se", 0.4997, 0.1424, 0.1178], ["Mo", 0.997, 0.809, 0.0596], ["Se", 0.6644, 0.4751, 0.9978], ["Se", 0.663, 0.474, 0.1182], ["Mo", 0.9976, 0.3087, 0.0578], ["Se", 0.665, 0.9755, 0.9976], ["Se", 0.6625, 0.9747, 0.1182], ["O", 0.8779, 0.9924, 0.8427], ["Ta", 0.0416, 0.9516, 0.463], ["O", 0.3003, 0.1872, 0.6776], ["O", 0.1564, 0.1627, 0.797], ["Ta", 0.4636, 0.5998, 0.2482], ["Ba", 0.8964, 0.576, 0.5266], ["Ta", 0.2542, 0.7063, 0.2578], ["Ba", 0.7238, 0.1386, 0.575], ["O", 0.8893, 0.7535, 0.3369], ["Ta", 0.8097, 0.05, 0.7152], ["O", 0.276, 0.5466, 0.2889], ["Ba", 0.663, 0.7559, 0.7954], ["O", 0.5226, 0.9792, 0.52], ["O", 0.4025, 0.4354, 0.401], ["O", 0.1224, 0.5926, 0.5594], ["Ba", 0.4517, 0.3436, 0.7555], ["O", 0.8051, 0.2326, 0.4792], ["O", 0.0943, 0.565, 0.769], ["Ba", 0.7342, 0.1406, 0.8285], ["O", 0.8207, 0.4833, 0.4306], ["O", 0.9851, 0.7996, 0.2364], ["O", 0.3879, 0.0717, 0.7968], ["O", 0.1673, 0.9826, 0.3082], ["Ba", 0.9696, 0.4074, 0.3354], ["O", 0.2471, 0.4594, 0.6128], ["O", 0.7579, 0.6686, 0.8674], ["O", 0.9594, 0.916, 0.6204], ["O", 0.0099, 0.59, 0.8868], ["Ta", 0.4559, 0.2315, 0.6394], ["O", 0.199, 0.4877, 0.395], ["O", 0.0366, 0.0549, 0.5179], ["O", 0.4437, 0.6782, 0.374], ["O", 0.0867, 0.4924, 0.6725], ["O", 0.3835, 0.4378, 0.8454], ["Ta", 0.3525, 0.5846, 0.6605], ["Ba", 0.4791, 0.9829, 0.7074], ["O", 0.7091, 0.8823, 0.372], ["O", 0.2977, 0.447, 0.496], ["O", 0.8496, 0.2216, 0.7478], ["Ba", 0.2102, 0.5554, 0.8592], ["Ta", 0.8929, 0.8711, 0.559], ["Ba", 0.0509, 0.2727, 0.4777], ["O", 0.366, 0.5088, 0.7169], ["Ba", 0.3838, 0.1996, 0.8764], ["O", 0.8781, 0.4174, 0.6042], ["O", 0.3075, 0.7231, 0.6704], ["O", 0.1299, 0.1175, 0.9028], ["O", 0.7756, 0.937, 0.5463], ["O", 0.1053, 0.0793, 0.222], ["Ta", 0.2669, 0.895, 0.8169], ["O", 0.197, 0.2914, 0.3267], ["O", 0.064, 0.094, 0.4194], ["O", 0.3602, 0.0976, 0.2237], ["O", 0.6591, 0.3213, 0.8549], ["O", 0.8197, 0.8864, 0.7247], ["O", 0.9982, 0.1414, 0.6957], ["O", 0.0217, 0.2914, 0.8484], ["Ta", 0.0467, 0.1422, 0.8495], ["O", 0.6386, 0.0358, 0.3104], ["Ba", 0.081, 0.97, 0.7247], ["Ba", 0.3952, 0.0972, 0.5166], ["O", 0.0748, 0.8265, 0.8106], ["O", 0.555, 0.6539, 0.4686], ["O", 0.0214, 0.8324, 0.5221], ["O", 0.6361, 0.341, 0.506], ["Ta", 0.1676, 0.9707, 0.2428], ["Ba", 0.7897, 0.3835, 0.6912], ["O", 0.534, 0.1869, 0.4211], ["O", 0.7725, 0.6856, 0.5663], ["O", 0.2266, 0.8312, 0.2242], ["Ba", 0.9468, 0.0127, 0.3334], ["O", 0.914, 0.198, 0.2854], ["Ta", 0.3133, 0.4654, 0.3473], ["Ta", 0.7094, 0.3067, 0.4511], ["Ba", 0.6876, 0.6243, 0.3944], ["O", 0.4752, 0.0893, 0.6132], ["Ba", 0.6643, 0.9293, 0.4641], ["Ba", 0.3851, 0.7712, 0.5594], ["O", 0.0056, 0.2896, 0.5698], ["O", 0.8121, 0.5071, 0.2824], ["O", 0.6582, 0.9686, 0.7622], ["O", 0.6339, 0.6271, 0.2178], ["Ba", 0.8644, 0.5666, 0.8046], ["Ta", 0.1335, 0.6652, 0.7132], ["O", 0.2657, 0.942, 0.882], ["O", 0.0967, 0.6722, 0.3115], ["O", 0.3698, 0.8126, 0.3066], ["O", 0.7144, 0.0475, 0.6616], ["Ba", 0.5149, 0.4919, 0.5542], ["Ta", 0.5888, 0.1248, 0.358], ["Ta", 0.945, 0.6833, 0.2898], ["O", 0.4771, 0.5066, 0.3063], ["Ta", 0.3771, 0.5736, 0.4479], ["Ba", 0.3067, 0.1682, 0.38], ["O", 0.7615, 0.2451, 0.3809], ["Ba", 0.5561, 0.3588, 0.249], ["Ta", 0.0552, 0.4507, 0.6017], ["Ta", 0.5566, 0.8465, 0.3375], ["O", 0.5484, 0.2274, 0.7007], ["O", 0.976, 0.663, 0.699], ["O", 0.594, 0.4148, 0.6332], ["O", 0.3429, 0.7854, 0.822], ["O", 0.5891, 0.774, 0.2814], ["O", 0.2006, 0.9555, 0.4406], ["O", 0.8724, 0.8206, 0.4443], ["O", 0.3674, 0.2448, 0.5801], ["Ba", 0.2423, 0.7743, 0.396], ["Ba", 0.1094, 0.3428, 0.748], ["Ba", 0.1248, 0.3097, 0.2303], ["O", 0.683, 0.5552, 0.7507], ["O", 0.3846, 0.439, 0.2143], ["O", 0.3375, 0.7054, 0.4669], ["Ba", 0.1306, 0.1793, 0.6116], ["O", 0.4978, 0.9478, 0.3876], ["Ba", 0.0076, 0.837, 0.8961], ["O", 0.3801, 0.6945, 0.2156], ["O", 0.2322, 0.8423, 0.7374], ["O", 0.0841, 0.5324, 0.2311], ["O", 0.5075, 0.1991, 0.3215], ["Ba", 0.7442, 0.6776, 0.6672], ["O", 0.514, 0.6684, 0.6291], ["H", 0.7124, 0.7125, 0.2255], ["H", 0.8164, 0.1453, 0.2835], ["H", 0.4057, 0.0456, 0.2242], ["H", 0.0333, 0.5494, 0.2071], ["H", 0.4691, 0.4975, 0.8605], ["H", 0.7063, 0.3719, 0.8835], ["H", 0.9558, 0.5231, 0.9104], ["H", 0.705, 0.5934, 0.8886]]}, "definitions": "The barrier for holes is the channel's valence edge less the insulator's, and that for electrons is the insulator's conduction edge less the channel's. By our own rule, the glass's valence edge passes over one filled level for every 20 anions, which in oxides usually puts it 0.2 to 0.7 eV under the highest, and with nitrogen can put it further. Its conduction edge passes over up to as many empty levels that are spread over fewer than ten atoms.", "run_times": ["r²SCAN and HSE06 on the channel in our DFT code, 2 runs (3 to 12 atoms): 10 to 58 s each on 16 vCPUs (AMD EPYC).", "melt, quench and vibrations of the glass with PET-MAD, 6 runs (91 atoms): 1,327 to 1,896 s each on 4 vCPUs (AMD EPYC).", "r²SCAN relaxation of the glass in our DFT code, 6 runs (91 atoms): 195 to 1,430 s each on 16 vCPUs (AMD EPYC, Intel Xeon).", "levels of the glass in our DFT code, once with HSE06 and twice with dielectric-dependent PBE0, 6 runs (91 atoms): 225 to 419 s each on 16 vCPUs (AMD EPYC).", "melt and quench of the film with PET-MAD, 16 runs (129 atoms): 1,557 to 2,532 s each on 4 vCPUs (AMD EPYC).", "relaxation of the sheet on the film with PET-MAD and D3, 16 runs (165 atoms): 388 to 920 s each on 4 vCPUs (AMD EPYC).", "r²SCAN+rVV10 relaxation of the stack in our DFT code, 16 runs (165 atoms): 110 to 252 s each on 16 vCPUs (AMD EPYC, Intel Xeon)."]}